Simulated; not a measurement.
{"formula": "Pt2Si3", "space_group": "P6_3/mmc", "property": "core-level shift in X-ray photoemission", "of": {"line": "Si 2p", "reference": "silicon, in space group 227"}, "method": {"name": "r²SCAN without spin–orbit coupling, with a core electron lifted to the Fermi level on one atom in a supercell of 90 atoms, and the valence electrons relaxed (ΔSCF). Our own script subtracts the reference crystal's result", "program": "VASP 6.6.1, with our DFT code and pydefect 0.10.1 for a charged supercell's images", "known_error": "In our tests on 43 lines of metals it missed the measured shifts by 0.3 eV on average, and Pd's and Pt's in intermetallics were about 0.6 too high."}, "notes": ["The reference is counted from its valence band's top, so the shift is higher than it would be from its Fermi level, by up to its gap. The reference's hole is corrected for its periodic images, and that is subtracted with it.", "The sites of Si are numbered as the structure lists them, and a value without a site is the mean over its atoms.", "A positive shift is a higher binding energy than the reference's. The initial-state part is from the level's depth in the ground state, and the screening part is positive where the hole is screened less well than in the reference. Satellites, vibrations and surfaces are left out.", "The level's depth is from the crystal's own cell, and the screening part from two runs of the supercell with the same settings, with the hole and without. There the hole's atom is a species of its own, and the others may have softer PAW files.", "The reference was calculated at its measured structure."], "structure": {"cell": {"a": 3.91, "c": 12.011}, "sites": [["Pt", "4f", "1/3", "2/3", 0.1369], ["Si", "2b", 0, 0, 0.25], ["Si", "4f", "1/3", "2/3", 0.5648]], "relaxed_in": "r²SCAN", "starting_structure": "a calculated one from the Materials Project"}, "values": {"binding_energy_from_the_fermi_level_eV": 100.02, "binding_energy_shift_eV": 1.23, "initial_state_part_eV": 1.69, "screening_part_eV": -0.46, "binding_energy_from_the_fermi_level_by_site_eV": {"Si1": 99.96, "Si2": 100.06}, "binding_energy_shift_by_site_eV": {"Si1": 1.17, "Si2": 1.27}, "initial_state_part_by_site_eV": {"Si1": 1.73, "Si2": 1.67}, "screening_part_by_site_eV": {"Si1": -0.57, "Si2": -0.41}, "counted_from": "the Fermi level", "reference_counted_from": "the valence band's top"}, "ground_state": {"method": "r²SCAN", "program": "our DFT code", "energy_above_hull_meV_per_atom": 17, "magnetic_order": "none"}, "run_times": {"this_property": ["Our DFT code, r²SCAN DFPT permittivity and Born charges with their ground state (2 atoms, 9×9×9 k-mesh, 9×9×9 k-mesh for the density and further k-points of its own for the field's response): 3 s on 4 vCPUs (AMD EPYC).", "pydefect, image-charge correction: 2 s on 4 vCPUs (AMD EPYC).", "Its runs, timed or not, include those on its reference."]}}